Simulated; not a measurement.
{"formula": "MnCo3Zn2", "space_group": "Cmmm", "property": "magnetocrystalline anisotropy and orbital moments", "method": {"name": "r²SCAN with spin–orbit coupling, in the projected form, by second variation, summed by tetrahedra, without the spins' canting", "program": "dft", "known_error": "On 20 ferromagnetic metals in our tests, given their measured structures and orders, it had the measured easy direction for 16 and the anisotropy constant within a factor of two for 10, but another order can reverse its sign. r²SCAN has no unique form for spins that can tilt. On 60 random magnets with small cells, in the DFT code but with smearing, older PAW data and coarser k-meshes, the spin–orbit part in its multicollinear form, which we trust less, differed from the projected form's by a median of 21%, and had the other sign for 6."}, "notes": ["The anisotropy field is 2K/M, the magnetic hardness is √(K/μ₀M²), and the bound on the energy product is for a coercivity as large as that field.", "The anisotropy is for 0 K, and includes the dipolar energy. We haven't tested the orbital moments against measurements.", "An element's sites are numbered as they come in the structure.", "The remaining notes are on the crystal's structure and ground state.", "r²SCAN puts the magnetic metals Cr, Fe and Co too low in energy beside many of their compounds, so one that has been made can seem unstable, most of all where that element is among its competing phases.", "r²SCAN can give a metal moments that are too large, or that the real one lacks, and can choose the wrong order."], "structure": {"cell": {"a": 4.141, "b": 12.408, "c": 5.54}, "sites": [["Mn", "4i", 0, 0.1651, 0], ["Co", "4k", 0, 0, 0.2589], ["Co", "8n", 0, 0.3325, 0.2482], ["Zn", "2b", 0.5, 0, 0], ["Zn", "2c", 0.5, 0, 0.5], ["Zn", "4j", 0, 0.1678, 0.5]], "relaxed_in": "r²SCAN", "starting_structure": "a calculated one from the Alexandria database"}, "values": {"anisotropy_constant_MJ_per_m3": 0.16, "anisotropy_energy_meV_per_magnetic_atom": 0.017, "easy_axis": "c", "hard_axis": "a", "direction_is_clear_of_the_k_point_error": true, "anisotropy_field_T": 0.32, "magnetic_hardness_parameter": 0.36, "bound_on_the_energy_product_kJ_per_m3": 230, "spin_magnetisation_T": 1.22, "orbital_moments_μB": {"spins along c": {"Mn": 0.015, "Co1": 0.076, "Co2": 0.08, "Zn1": -0.002}, "spins along b": {"Mn": 0.015, "Co1": 0.09, "Co2": 0.068, "Zn1": -0.002}}}, "ground_state": {"method": "r²SCAN", "program": "dft", "energy_above_hull_meV_per_atom": 139, "magnetic_order": "ferromagnetic"}, "notes_on_the_results": {"notes": ["Spin–orbit coupling is added to the collinear state by second variation. In r²SCAN the spin moments within atomic spheres are Mn 3.26, Co1 1.60, Co2 1.56, Zn1 −0.07, Zn2 −0.06, Zn3 −0.06 μB. The magnetic atoms are taken to be those of Mn, Co1 and Co2.", "The easiest direction is c. Spins along b cost 0.0174 meV per magnetic atom more, and along a, the hardest, 0.0551. The barrier between the first two is K = 0.157 MJ/m³, to within about 0.027 from the k-points and how they are summed.", "In meV per magnetic atom, the energy along b less that along c is made of +0.0237 from spin–orbit coupling in second variation with smearing, +0.0033 from removing the smearing and −0.0096 from the dipolar fields between the atoms (without a sample's shape). Half the change in each element's spin–orbit energy is Mn −0.0016, Co +0.0163, Zn +0.0076. That splits what two elements cause together equally between them, and would add up to the first part if second order were exact.", "Orbital moments are means over a site's atoms, projected on orthogonalised (Löwdin) atomic orbitals, in second variation, and positive where parallel to the atom's spin.", "The dipolar part is summed over the spin density of the run without spin–orbit coupling. It leaves out each atom's field on itself, taking an atom to be all the points that lie nearest to it. With touching spheres as the atoms, it would be −0.0095 meV per magnetic atom, in place of −0.0096.", "In its projected form, r²SCAN sees the spin density only along the direction that is being tested, so a tilt of the spins away from that direction has no exchange field. Symmetry lets the spins cant when they lie along some of these directions. The projected form leaves out the energy of that canting, which can exceed the whole anisotropy, and reverse its sign.", "The finest k-mesh has 2,520 points. The directions' energies are summed on it by tetrahedra, which have no smearing but converge more slowly with the k-mesh. The density, the spin and orbital moments and the elements' shares have a Gaussian smearing of 0.1 eV. The PAW data and the cutoff, of 561 eV, are the defaults of the DFT code."]}, "run_times": {"this_property": ["r²SCAN single point (12 atoms, 315 k-points, spin-polarised): 30 s on 8 vCPUs (Intel Xeon).", "NumPy and SciPy, dipolar sum over the spin density: 5 s on 8 vCPUs (Intel Xeon).", "r²SCAN single point with force-theorem magnetic anisotropy, continued from the converged state (12 atoms, 315 k-points, 2,520-point k-mesh for the non-self-consistent bands, spin-polarised): 5.3 min on 8 vCPUs (Intel Xeon).", "Together these used 47 vCPU-minutes."]}}